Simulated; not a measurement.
{"formula": "Be2GeSiAs4", "space_group": "I-4", "property": "vacancy", "of": {"defect": "Ge vacancy", "ends_as": "As on Ge's site beside a vacancy of As", "charge": 0}, "method": {"name": "r²SCAN supercell, relaxed in a fixed cell", "program": "dft", "known_error": "In 25 pure metals the vacancy's energy was 0.3 eV from the measured one on average and up to 1.1 eV off, and five vacancies other than O's in compounds with a gap were 0.2 to 1.1 eV too low; no alloy or metallic compound was checked, and of magnetic compounds only two oxides, whose O vacancies were 0.3 and 0.9 eV too high."}, "notes": ["It is in a supercell of 64 atoms that repeats every 10.7 Å.", "In the compound the chemical potential of Ge is at most its element's, and wherever it is lower, the vacancy costs less by as much.", "Only the neutral defect was calculated, though in a crystal with a gap a charged one may cost less."], "caution": "Some of these results are doubtful; see the notes after them.", "values": {"formation_energy_with_its_atom_put_in_its_element_eV": 2.86, "element_as": "Ge (space group Fd-3m)", "change_of_net_moment_muB": 0.0}, "structure": {"cell": {"a": 5.367, "c": 10.745}, "sites": [["Be", "2a", 0, 0, 0], ["Be", "2c", 0, 0.5, 0.25], ["Ge", "2b", 0, 0, 0.5], ["Si", "2d", 0, 0.5, 0.75], ["As", "8g", 0.2274, 0.2441, 0.1273]], "relaxed_in": "r²SCAN", "starting_structure": "a calculated one from the Open Quantum Materials Database"}, "ground_state": {"method": "r²SCAN", "program": "dft", "energy_above_hull_meV_per_atom": 0, "magnetic_order": "none"}, "notes_on_the_results": {"notes": ["With no atom moved, it would take 3.80 eV in a run without spin, and perhaps far less with spin.", "Relaxing moves the nearest atoms: 4 As by up to 2.18 Å inwards. One As atom moves into the empty site and leaves its own, so the defect is an antisite beside a vacancy of As. The distances that shorten by 0.4 Å or more, to under 3.6 Å, are 3 As–As from 3.97 to 2.48 Å.", "The crystal's gap in r²SCAN is 0.87 eV, and the vacancy leaves no level deep in it, and no free electrons or holes.", "A learned potential (PET-OMat) gave DFT its first guess, and found no other low minimum by pushing the atoms around this vacancy. Five further starting structures for DFT had a new bond or two between the vacancy's anions, or one anion moved into the empty site. One of the second kind gave the lowest form. Also relaxed: the same site from its first guess, 0.74 eV higher (its largest move is As's 0.08 Å).", "The remaining notes are on the crystal's structure and ground state.", "At its size, the gap in r²SCAN is typically 20 to 40% too narrow, by our tests, and can be under half the real one."]}, "run_times": {"this_property": ["The learned potential PET-OMat, relaxations of a supercell with a vacancy (63 atoms, 1 defect position): 30 s on 16 vCPUs (AMD EPYC).", "r²SCAN relaxation in a fixed cell, 12 runs (16 k-points): from 29 s (63 atoms, 5 steps) to 1.9 min (63 atoms, spin-polarised, 4 steps) on 16 vCPUs (AMD EPYC), summing to 13 min.", "r²SCAN single point, 25 runs (63 atoms): from 22 s (16 k-points) to 3.1 min (16 k-points, spin-polarised) on 16 vCPUs (AMD EPYC), summing to 29 min.", "r²SCAN single point, 2 runs (8 atoms): 8 s (128 k-points) and 11 s (256 k-points) on 4 vCPUs (AMD EPYC).", "Together these used 11 vCPU-hours.", "Its runs, timed or not, include those on the perfect crystal, but not any shared ones behind its element's energy."]}}